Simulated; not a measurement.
{"formula": "Sc2RhGa8", "space_group": "P4/mmm", "property": "electric field gradients and quadrupole couplings", "method": {"name": "r²SCAN", "program": "dft", "known_error": "In our tests on 74 crystals, 83 quadrupole couplings of various elements lay typically 10% from the measured ones, and within 25% four times in five, though small ones can be far off."}, "notes": ["The gradients are for atoms at rest. Vzz is the tensor's principal value of largest size. A coupling is the size of eQVzz/h, for the isotope's tabulated quadrupole moment Q (Stone, IAEA, INDC(NDS)-0833, 2021). A site's number counts its element's sites in the structure's order."], "caution": "Some of these results are doubtful; see the notes after them.", "structure": {"cell": {"a": 4.145, "c": 10.768}, "sites": [["Sc", "2g", 0, 0, 0.3133], ["Rh", "1a", 0, 0, 0], ["Ga", "2e", 0, 0.5, 0.5], ["Ga", "2h", 0.5, 0.5, 0.3076], ["Ga", "4i", 0, 0.5, 0.1295]], "relaxed_in": "r²SCAN", "starting_structure": "a calculated one from the Alexandria database"}, "values": {"sites": {"Sc": {"Vzz_1e21_V_per_m2": -0.44, "asymmetry": 0.0, "isotope": "45Sc", "quadrupole_coupling_size_MHz": 2.32, "highest_NQR_line_MHz": 0.496}, "Rh": {"Vzz_1e21_V_per_m2": 0.53, "asymmetry": 0.0}, "Ga1": {"Vzz_1e21_V_per_m2": 7.3, "asymmetry": 0.25, "Vzz_axis": "at right angles to c", "isotope": "69Ga", "quadrupole_coupling_size_MHz": 30.2, "highest_NQR_line_MHz": 15.2}, "Ga2": {"Vzz_1e21_V_per_m2": 4.7, "asymmetry": 0.0, "Vzz_axis": "along c", "isotope": "69Ga", "quadrupole_coupling_size_MHz": 19.4, "highest_NQR_line_MHz": 9.71}, "Ga3": {"Vzz_1e21_V_per_m2": 11.1, "asymmetry": 0.56, "Vzz_axis": "at right angles to c", "isotope": "69Ga", "quadrupole_coupling_size_MHz": 45.7, "highest_NQR_line_MHz": 24.0}}}, "ground_state": {"method": "r²SCAN", "program": "dft", "energy_above_hull_meV_per_atom": 0, "magnetic_order": "none"}, "notes_on_the_results": {"notes": ["By Löwdin's projections, Ga1's p orbital along the axis of Vzz holds 0.58 electrons, and the two across it 0.76 each on average; Ga2's p orbital along the axis of Vzz holds 0.65 electrons, and the two across it 0.77 each on average; Ga3's p orbital along the axis of Vzz holds 0.55 electrons, and the two across it 0.76 each on average. These counts move charge from anions to cations, so they compare only between sites with like neighbours, and to about 0.03 electron. In our tests such counts followed large changes of a gradient, but not always those of about 10%.", "At Sc and Rh, a coarser mesh of k-points may change the gradient by up to a quarter, or by 0.04 × 10²¹ V/m² where it is small."]}, "run_times": {"this_property": ["r²SCAN single point with electric field gradients (11 atoms, 968 k-points): 9 s on 16 vCPUs (AMD EPYC).", "r²SCAN single point with electric field gradients (11 atoms, 486 k-points): 20 s on 4 vCPUs (AMD EPYC).", "r²SCAN single point (11 atoms, 486 k-points): 24 s on 4 vCPUs (AMD EPYC).", "Together these used 5.3 vCPU-minutes."]}}